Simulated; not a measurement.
{"formula": "Li3Y2PuS6", "space_group": "C2/m", "property": "orbital make-up of the electronic states", "method": {"name": "r²SCAN, with Löwdin's projections of the states", "program": "our DFT code", "known_error": "In our tests on 61 crystals, our DFT code and VASP agreed within 0.05 eV on a centre and 1 point on a share nine times in ten, but another choice of orbitals often changes a share by 10 to 60% of itself, and typically moves a centre by 0.1 eV, or by 0.3 for an early metal's d and 0.7 for a metal's p."}, "notes": ["Our DFT code projects the states on free atoms' orbitals, made orthogonal by Löwdin's method, and our own script averages over energy, so counts and shares are approximate.", "A shell's centre is the mean energy of the middle 80% of its filled states, over all its element's atoms, and its marks are the means around their 10% and 90% points. Its count includes its share of the bonds, so a formally empty shell has one too.", "In reality the 5f states of Pu are much changed by spin–orbit coupling and by correlation, which are left out, so their figures are only a rough guide.", "The shares of the highest filled and the lowest empty state are means over any states that are degenerate with them. Those within 0.3 eV can differ, since a flatter band nearby can outweigh that state.", "The rest of the states lies in shells that aren't named, such as most elements' outer s, or in no orbital, as between the atoms. Most metals' empty p shells aren't projected on, so their neighbours' counts and shares take in part of that weight.", "The d shells of Y and Pu are wide enough to take in part of the neighbours' states, so their weight in the filled states can be too high.", "The remaining notes are on the crystal's structure and ground state.", "A partly filled 5f shell has several states in r²SCAN, and a calculation can end in one that is up to 0.1 eV per atom above the lowest, with another gap and another ranking of the magnetic orders.", "r²SCAN puts the filled 5f levels of plutonium too high and the empty ones too low, so the real gap may be much wider than r²SCAN's.", "With spin–orbit coupling a gap in r²SCAN is usually too narrow, so it needn't be nearer the real one than the gap without.", "r²SCAN can choose the wrong magnetic order, or give one to a crystal that really has none."], "caution": "The crystal's structure or ground state is in some doubt; see the notes after the results.", "values": {"filled_shells": {"Y 4d": {"electrons_per_atom": 1.8, "centre_eV": null, "lower_mark_eV": null, "upper_mark_eV": -2.2}, "Pu 6d": {"electrons_per_atom": 2.1, "centre_eV": null, "lower_mark_eV": null, "upper_mark_eV": -2.5}, "Pu 5f": {"electrons_per_atom": 5.3, "centre_eV": -0.61, "lower_mark_eV": -2.3, "upper_mark_eV": 0.0}, "S 3p": {"electrons_per_atom": 4.8, "centre_eV": -2.94, "lower_mark_eV": -4.2, "upper_mark_eV": -1.9}}, "shares_within_0.3_eV_of_the_valence_band_top_percent": {"Pu 5f": 92, "S 3p": 6, "Y 4d": 1, "the rest": 1}, "shares_within_0.3_eV_of_the_conduction_band_bottom_percent": {"Pu 5f": 85, "S 3p": 7, "Y 4d": 5, "Pu 6d": 1, "the rest": 2}, "shares_of_the_highest_filled_state_percent": {"Pu 5f": 93, "S 3p": 6, "the rest": 1}, "shares_of_the_lowest_empty_state_percent": {"Pu 5f": 84, "Y 4d": 8, "S 3p": 4, "Pu 6d": 1, "the rest": 2}, "other_spins_edge_below_the_valence_band_top_eV": 1.35, "other_spins_edge_above_the_conduction_band_bottom_eV": 0.41, "top_and_bottom_have_opposite_spins": false}, "structure": {"cell": {"a": 6.848, "b": 11.825, "c": 6.571, "beta": 110.21}, "sites": [["Li", "2a", 0, 0, 0], ["Li", "4g", 0, 0.3296, 0], ["Y", "4h", 0, 0.1663, 0.5], ["Pu", "2d", 0, 0.5, 0.5], ["S", "4i", 0.2444, 0, 0.7512], ["S", "8j", 0.2472, 0.1693, 0.2498]], "relaxed_in": "r²SCAN", "starting_structure": "a calculated one from the Alexandria database"}, "ground_state": {"method": "r²SCAN", "program": "our DFT code", "energy_above_hull_meV_per_atom": 6, "magnetic_order": "ferromagnetic", "kind_of_order_is_decided_in_this_method": false}, "notes_on_the_results": {"notes": ["Part of Y 4d lies far down, among the s bands, which pull its lower mark down to −12.3 eV, and can pull its centre too, which comes out at −4.18 eV, so neither is given as a value.", "Part of Pu 6d lies far down, among the s bands, which pull its lower mark down to −12.7 eV, and can pull its centre too, which comes out at −5.28 eV, so neither is given as a value.", "Energies are from the valence-band top, and states are counted down to −12 eV, or −17 for Y 4d, Pu 6d and S 3p. A shell may have gaps between its marks, so its centre is a mean and needn't be a level. Weight in a distant band can pull a mark far out, and the centre too.", "The remaining notes are on the crystal's structure and ground state.", "The ground state's moments on plutonium are the spins alone, without the orbital moments that spin–orbit coupling brings. The real moments on plutonium, and their order, may be quite different, or they may vanish.", "The magnetic order is undecided, since the lowest states are too close to rank with confidence."]}, "run_times": {"this_property": ["Our DFT code, r²SCAN single point with density of states (12 atoms, 5×5×5 k-mesh, 900-point k-mesh for the density of states, spin-polarised): 78 s on 16 vCPUs (Intel Xeon)."]}}